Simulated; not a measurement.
{"property": "capture of carriers at a defect's level", "host": "wurtzite AlN", "formula": "AlN", "space_group": "P6_3mc", "defect": "Ca on a site of Al next to S on a site of N", "symbol": "Ca_Al–S_N", "level": "(+1/0)", "series": ["Capture at the levels of Ca_Al–S_N in wurtzite AlN", "Capture at the (+1/0) level of Ca_Al in wurtzite AlN, alone and with a neighbouring defect", "Capture at the (+1/0) level of S_N in wurtzite AlN, alone and with a neighbouring defect"], "method": "Every value is calculated by DFT, and not measured, in our plane-wave PAW DFT code. Each is under its method's name: the screened hybrid HSE06; DD-r²SCAN, which is r²SCAN with a share of 1/ε∞ = 0.236 of unscreened exact exchange; the middle-range hybrid HISS; or plain r²SCAN, whose gap is too narrow. The cell has 160 sites, on r²SCAN's lattice, with one mean-value k-point and smooth cutoffs centred on 480 eV (HSE06 and HISS) and 510 eV (DD-r²SCAN and r²SCAN). Each charge's start came from a search of many sites, shapes and spins in r²SCAN and HSE06, on an earlier build. HSE06 relaxed those starts. To find two states that a downhill path joins, one charge's structure is then given the other charge and relaxed. Each method relaxed both states at those spins, and followed each along the line through the minima, with closed shells kept unpolarised. Lower electronic states were searched for at both minima's structures, and not at the other points. The points take a looser SCF tolerance than the default, which moved a test's energy by under 0.2 meV. Where the carrier leaves its orbital on the defect, the difference of the two curves is extended as a straight line. Levels have Kumagai and Oba's correction (Phys. Rev. B 89, 195205), and count from that method's own band edges. The ions beyond the cell are added, as a second vibration that a point charge displaces, to the relaxation energies, Huang–Rhys factors, light, barriers and cross-sections. Cross-sections follow Alkauskas, Yan and Van de Walle (Phys. Rev. B 90, 075202), on each method's anharmonic curves. All take HSE06's electron–phonon coupling with the bands within 26 meV of the edge, uncorrected for the cell's charge, and a point charge's Sommerfeld factor at HSE06's harmonic mean mass. That analysis is by our own code. There is no spin–orbit coupling, dispersion term, vibrational entropy or narrowing of the gap by vibrations.", "lab_check": {"result": "This kind missed most of the marks that were set before it was compared with measurements. Only its levels passed. The figures are HSE06's, mostly for Si, Ge and GaN, and no gate oxide or silicon nitride was checked.", "levels": "Passed in HSE06 and DD-r²SCAN, and missed in the other two. 55 of 57 were found, and missed by 0.13 eV on average (10% of the gap), and by up to 0.67. DD-r²SCAN's missed by 0.13, HISS's by 0.18 and r²SCAN's by 0.28. Differences within a host missed by 0.14 eV, which is 90% of their mean size, though those over 0.2 eV had the right sign in 93% of pairs. The only three in oxides (Ga₂O₃ and ZnO) were all about 0.4 eV too shallow (34 to 71% of their depth). HSE06's gaps of GaN and AlN are 8% too narrow, and the other hybrids' 5 to 16% too wide. Oxides' gaps may be further off.", "relaxation_energies": "Missed. 20 were too large by 0.17 eV on average (53% of the measured mean), as an offset and not a factor, and the other hybrids' were larger still. In GaN about 0.07 eV of that comes from how the measured ones are defined. Changes within a host were good to 28%, and those over 0.1 eV had the right sign in 96% of pairs. Ten phonon energies were 37% too low, largely as they leave out the ions beyond the cell.", "light": "Missed. All 16 energies were too low, by 0.45 eV on average (17%; DD-r²SCAN's missed by 12% and HISS's by 11%) and by up to 1.3 in ZnO, though changes over 0.2 eV within a host all had the right sign. Ten widths in GaN were within 11% on average, but their order was unreliable.", "cross_sections": "Missed badly. 30 of 44 got a value. The 16 that release under three times their relaxation energy were off by a median factor of 10, and by up to 10⁵. The other 14 were off by a median factor of about 6,000, and by up to 10¹⁰ or more, nearly all too low, as were all 7 at attractive centres.", "barriers": "Missed. The cross-sections' own had a value for only 11, which missed by 0.02 eV on average, or as much as their size. Of the 16 classical barriers on the curves, 8 were under 0.1 eV, and the rest were 0.12 to 2.3 eV. So a high barrier or a small cross-section here doesn't show that the real capture is slow."}, "known_error": "A random sample, of 69 levels of 25 defects, was repeated in HSE06 in a cell about twice as large, at one k-point. In gaps over 2 eV the levels moved by 0.3% of the gap on average, the relaxation energies by 1.5% of their mean and the barriers by 5% of theirs. In narrower gaps those were 1.3%, 7% and 27%, the last mostly in a few cases. Cross-sections typically moved under twofold, but at worst by over 10⁵ (in Ge). By the later, fuller set of those repeats, about one in nine distances between the minima, and one in seven Huang–Rhys factors, moved by 10% or more. Searching 26 crossings in all coordinates changed their barriers by about 20% of their mean, and lowered 5 by over 0.1 eV. In a small cell, VASP's HSE06 repeated 172 sums of the two relaxation energies to 0.3% of their mean in the wider gaps, and to 0.5% in the narrower. In one more it ended in another electronic state, and was 55% higher. A barrier that rests on an extended curve is rough. Searching 61 defects again, with three times the random moves, found a lower state at 7 of their 183 stable charges (4%).", "definitions": "Q is the mass-weighted distance along the straight line from the higher charge's minimum (x = 0) to the lower's (x = 1). A charge's relaxation energy is its energy at the other's structure above its own minimum. Its phonon energy is from the cell's curvature along Q about that minimum, and its Huang–Rhys factor counts the phonons in its relaxation. A barrier on the curves is the least classical energy at which the two states meet, with the carrier at its band's edge. Tunnelling or a crossing off the line can make a real activation energy far lower, and a repulsive centre's field adds to it. Marcus's is (released − λ)²/4λ, for the mean relaxation energy λ, where the two are within twofold. A capture is inverted if it releases more than the final charge's relaxation energy. Light's energies are vertical ones, between the level and that band's edge. They're given where they lie in the gap and both charges keep the carrier on the defect, and don't show that it glows. A width is at half height, for a Gaussian. It takes one vibration along the line for all those in the cell, and so is narrower than they would give wherever soft and stiff ones both take part. A cross-section is for direct capture by many phonons alone, into one final structure, and is the coefficient over √(3kT/m), with the density-of-states mass. It leaves out capture through excited or hydrogen-like states, other vibrations, Auger capture and light, so a real one can be far larger. The carrier is taken to be in its band, though many oxides trap holes by themselves. A host's atom between the sites, with an empty site beside it, has sometimes just swung aside by about 1 Å, with its bonds whole. A small v is a vacancy.", "notes_with_values_in_HSE06_unless_they_name_another_method": ["Some of these results are doubtful; see the notes after them."], "band_gap_eV": {"HSE06": 5.59, "DD-r²SCAN": 6.65, "HISS": 6.62, "r²SCAN": 4.91}, "level_above_valence_band_eV": {"HSE06": 0.76, "DD-r²SCAN": 1.3, "HISS": 1.19, "r²SCAN": 0.35}, "distance_between_the_minima_u½Å": {"HSE06": 1.47, "DD-r²SCAN": 1.48, "HISS": 1.48, "r²SCAN": 1.27}, "longest_move_of_an_atom_Å": {"HSE06": 0.14, "DD-r²SCAN": 0.14, "HISS": 0.15, "r²SCAN": 0.11}, "part_of_each_relaxation_energy_from_ions_beyond_the_cell_eV": 0.2, "states": [{"charge": 1, "net_spin_μB": 1, "structure_in_HSE06": "One Ca lies 0.53 Å from a 4-fold site of Al, with 4 N at 2.16 to 2.47 Å and 1 S at 2.47 Å. One S lies on a 4-fold site of N, with 3 Al at 2.18 to 2.19 Å and 1 Ca at 2.47 Å. Those two atoms are 2.47 Å apart.", "relaxation_energy_eV": {"HSE06": 0.63, "DD-r²SCAN": 0.8, "HISS": 0.88, "r²SCAN": 0.41}, "phonon_energy_meV": {"HSE06": 45, "DD-r²SCAN": 48, "HISS": 50, "r²SCAN": 38}, "Huang_Rhys_factor": {"HSE06": 11.0, "DD-r²SCAN": 14.0, "HISS": 15.0, "r²SCAN": 7.5}}, {"charge": 0, "net_spin_μB": 0, "structure_in_HSE06": "One Ca lies 0.47 Å from a 4-fold site of Al, with 4 N at 2.16 to 2.51 Å and 1 S at 2.47 Å. One S lies on a 4-fold site of N, with 3 Al at 2.18 Å and 1 Ca at 2.47 Å. Those two atoms are 2.47 Å apart.", "relaxation_energy_eV": {"HSE06": 0.82, "DD-r²SCAN": 0.89, "HISS": 0.94, "r²SCAN": 0.61}, "phonon_energy_meV": {"HSE06": 50, "DD-r²SCAN": 53, "HISS": 55, "r²SCAN": 47}, "Huang_Rhys_factor": {"HSE06": 14.0, "DD-r²SCAN": 15.0, "HISS": 15.0, "r²SCAN": 11.0}}], "electron_capture": {"reaction": "Ca_Al–S_N(+1) + e⁻ → Ca_Al–S_N(0)", "centre": "attractive", "energy_released_eV": {"HSE06": 4.84, "DD-r²SCAN": 5.35, "HISS": 5.42, "r²SCAN": 4.55}, "barrier_on_the_curves_eV": {"HSE06": "over 2.5", "DD-r²SCAN": "over 2.5", "HISS": "over 2.5", "r²SCAN": "over 2.5"}, "Marcus's_barrier_eV": {"HSE06": "over 2.5", "DD-r²SCAN": "over 2.5", "HISS": "over 2.5", "r²SCAN": "over 2.5"}, "emitted_light_eV": {"HSE06": 4.02, "DD-r²SCAN": 4.46, "HISS": 4.49, "r²SCAN": 3.94}, "its_width_at_0_K_eV": {"HSE06": 0.54, "DD-r²SCAN": 0.57, "HISS": 0.58, "r²SCAN": 0.5}, "absorbed_light_that_frees_the_carrier_eV": {"HSE06": 5.47, "DD-r²SCAN": 6.15, "HISS": 6.3}, "doubts_on_the_cross_section": "In HSE06 the capture releases over three times its relaxation energy, where one vibration gives far too little, and other routes usually take over. An attractive centre often captures much faster through its hydrogen-like states.", "direct_multiphonon_cross_section_at_300_K_cm²": {"HSE06": "under 1e-24", "DD-r²SCAN": "under 1e-24", "HISS": "under 1e-24", "r²SCAN": "under 1e-24"}, "in_HSE06": {"coupling_eV_per_u½Å": 0.0046, "coupling_taken_at": "Ca_Al–S_N(+1)", "Sommerfeld_factor_at_300_K": 11.0}}, "hole_capture": {"reaction": "Ca_Al–S_N(0) + h⁺ → Ca_Al–S_N(+1)", "centre": "neutral", "energy_released_eV": {"HSE06": 0.76, "DD-r²SCAN": 1.3, "HISS": 1.19, "r²SCAN": 0.35}, "barrier_rests_on_an_extended_curve_in": "HSE06, DD-r²SCAN and HISS", "barrier_on_the_curves_eV": {"HSE06": 0.0, "DD-r²SCAN": 0.1, "HISS": 0.03, "r²SCAN": 0.0}, "Marcus's_barrier_eV": {"HSE06": 0.0, "DD-r²SCAN": 0.06, "HISS": 0.02, "r²SCAN": 0.01}, "emitted_light_eV": {"HSE06": 0.12, "DD-r²SCAN": 0.49, "HISS": 0.31}, "absorbed_light_that_frees_the_carrier_eV": {"HSE06": 1.57, "DD-r²SCAN": 2.19, "HISS": 2.13, "r²SCAN": 0.97}, "direct_multiphonon_cross_section_at_300_K_cm²": {"HSE06": 3.4e-15, "DD-r²SCAN": 5.4e-16, "HISS": 1.7e-15, "r²SCAN": 3.3e-15}, "its_range_among_the_hybrids_in_decades": 0.8, "in_HSE06": {"coupling_eV_per_u½Å": 0.023, "coupling_taken_at": "Ca_Al–S_N(+1)", "Sommerfeld_factor_at_300_K": 1.0, "coefficient_at_300_K_cm³_per_s": 3.1e-08, "cross_section_cm²": {"150 K": 4.9e-15, "450 K": 2.6e-15}, "its_activation_energy_near_300_K_eV": -0.02}}, "agreement_between_methods": {"the_level_lies": {"in the gap's lower half": "HSE06, DD-r²SCAN, HISS and r²SCAN"}, "the_lower_barrier_on_the_curves_is": {"the hole's": "HSE06, DD-r²SCAN, HISS and r²SCAN"}, "the_electron's_capture_is": {"inverted": "HSE06, DD-r²SCAN, HISS and r²SCAN"}, "the_hole's_capture_is": {"inverted": "HSE06, DD-r²SCAN and HISS", "not inverted": "r²SCAN"}, "range_of_λ_among_the_hybrids_as_percent_of_its_mean": 22}, "atoms_in_HSE06": {"orbital_that_takes_the_carrier": "By Löwdin's projections at x = 0.5 and one k-point, which can make like atoms differ, it has 62% on N3 (mostly p) and 6% on N6 (mostly p), and 3% on the half of the atoms that is furthest from the defect.", "bonds_and_near_distances_that_change_most_Å_from_+1_to_0": ["Al4–N3 1.966 → 1.846", "Al6–N3 1.898 → 1.818", "N3–Al5 1.895 → 1.818", "Al4–N4 1.915 → 1.961", "N4–Ca1 2.471 → 2.514", "Al5–N5 1.881 → 1.919"], "columns": "atom | place at x = 0, in Å from the defect's middle | move to x = 1, in Å | moments at x = 0 and 1, in μB | Bader charges likewise", "nearest_atoms": ["Ca1 | 0.04 -0.02 -1.24 | -0.08 0.05 0.04 | 0.07 0.00 | 1.41 1.40", "S1 | -0.04 0.02 1.24 | -0.01 0.01 0.04 | 0.00 0.00 | -1.65 -1.65", "N1 | -1.86 -1.02 -1.43 | -0.04 -0.03 -0.01 | 0.02 0.00 | -2.36 -2.38", "N2 | -0.05 2.13 -1.42 | 0.01 0.06 -0.02 | 0.01 0.00 | -2.37 -2.39", "N3 | 1.91 -1.11 -1.47 | -0.10 0.05 0.04 | 0.64 0.00 | -1.79 -2.39", "Al1 | 1.76 -1.03 1.90 | 0.01 -0.01 -0.02 | 0.00 0.00 | 2.46 2.46", "Al2 | -1.85 -1.02 1.87 | 0.00 -0.01 0.00 | 0.00 0.00 | 2.46 2.46", "Al3 | -0.05 2.12 1.87 | 0.00 0.01 0.00 | 0.00 0.00 | 2.46 2.46", "N4 | -0.04 0.02 -3.71 | -0.01 0.01 0.00 | 0.01 0.00 | -2.45 -2.46", "Al4 | 1.60 -0.93 -3.41 | 0.01 -0.01 0.14 | 0.02 0.00 | 2.48 2.48", "N5 | 3.12 0.02 1.19 | 0.00 0.00 -0.01 | 0.00 0.00 | -2.48 -2.48", "Al5 | 3.18 0.05 -0.69 | -0.07 -0.06 -0.05 | 0.02 0.00 | 2.48 2.48", "Al6 | 1.55 -2.81 -0.70 | 0.01 0.09 -0.04 | 0.02 0.00 | 2.48 2.48", "N6 | 4.65 -0.89 -1.32 | 0.02 0.01 0.01 | 0.06 0.00 | -2.44 -2.48"]}, "curves_in_HSE06": {"columns": "x | Q in u½Å | the cell's energy in eV above its own minimum, of Ca_Al–S_N(+1) | of Ca_Al–S_N(0). Brackets mark a point that the curve leaves out, as one charge's electrons are changing their state there or before it, and a dash one that wasn't obtained.", "points": ["-2.31 | -3.40 | 2.583 | 5.775", "-1.67 | -2.45 | 1.387 | 3.923", "-1.08 | -1.58 | 0.593 | 2.477", "-0.52 | -0.77 | 0.141 | 1.379", "0.00 | 0.00 | 0.000 | 0.615", "0.25 | 0.37 | 0.033 | 0.352", "0.50 | 0.73 | 0.128 | 0.159", "0.75 | 1.10 | 0.275 | 0.040", "1.00 | 1.47 | (0.434) | 0.000", "1.47 | 2.15 | (0.644) | 0.147", "1.94 | 2.85 | – | 0.610", "2.41 | 3.54 | – | 1.409", "2.90 | 4.26 | – | 2.609"]}, "repeats": {"HSE06_in_72_sites_at_one_k_point": {"level_above_valence_band_eV": 0.68, "distance_u½Å": 1.41, "relaxation_energies_eV": [0.66, 0.83], "barriers_eV": {"electron": "over 2.5", "hole": 0.0}}, "HSE06_in_320_sites_at_one_k_point": {"level_above_valence_band_eV": 0.74, "distance_u½Å": 1.49, "relaxation_energies_eV": [0.66, 0.82], "barriers_eV": {"electron": "over 2.5", "hole": 0.0}, "cross_sections_at_300_K_cm²": {"electron": "under 1e-24", "hole": 3.3e-17}}}, "host_crystal": {"primitive_cell_Å": ["3.1071 0.0000 0.0000", "-1.5536 2.6908 0.0000", "0.0000 0.0000 4.9789"], "supercell_matrix": [[-4, 0, 0], [1, -2, 2], [2, 5, 0]], "nearest_image_Å": 12.4, "means_over_directions_in_r²SCAN": {"optical_permittivity": 4.24, "static_permittivity": 8.23, "mean_longitudinal_optical_phonon_meV": 113}, "masses_of_one_band_and_valley_in_HSE06": {"electron": {"density_of_states": 0.3, "harmonic_mean": 0.3}, "hole": {"density_of_states": 1.6, "harmonic_mean": 0.64}}}, "notes_on_the_results": {"notes_with_values_in_HSE06_unless_they_name_another_method": ["In HSE06 the carrier changes its orbital on the defect between the minima. The curves keep to one orbital, so barriers beyond that change are less sure."]}, "run_times": ["HSE06 relaxation and search for lower electronic states in our DFT code, 3 runs (160 atoms): 17 to 19 s each on one H100.", "HSE06 in our DFT code: both charges' relaxations, the points of both curves, and the searches for lower electronic states, 3 runs (72 to 320 atoms): 70 to 307 s each on one H100.", "HSE06 relaxation of the perfect supercell, and band edges in the primitive cell, in our DFT code, 3 runs (72 to 320 atoms): 11 to 24 s each on one H200.", "HSE06 electron–phonon couplings with the band edges in our DFT code, 2 runs (160 to 320 atoms): 92 to 264 s each on one H100.", "DD-r²SCAN in our DFT code: both charges' relaxations, the points of both curves, and the searches for lower electronic states (160 atoms): 156 s on one H100.", "DD-r²SCAN relaxation of the perfect supercell, and band edges in the primitive cell, in our DFT code (160 atoms): 17 s on one H200.", "HISS in our DFT code: both charges' relaxations, the points of both curves, and the searches for lower electronic states (160 atoms): 186 s on one H100.", "HISS relaxation of the perfect supercell, and band edges in the primitive cell, in our DFT code (160 atoms): 34 s on one H200.", "r²SCAN in our DFT code: both charges' relaxations, the points of both curves, and the searches for lower electronic states (160 atoms): 428 s on 32 vCPUs (Intel Xeon 6975P-C).", "r²SCAN relaxation of the perfect supercell, and band edges in the primitive cell, in our DFT code (160 atoms): 12 s on one H200.", "two points in the RPA on HSE06's orbitals in our DFT code, in the small cell, 2 runs (72 atoms): 90 to 136 s each on one H100."]}